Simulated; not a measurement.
{"formula": "TaON", "space_group": "C2/m", "property": "core-level binding energy in X-ray photoemission", "of": {"line": "Ta 4f7/2"}, "method": {"name": "HSE06 without the valence electrons' spin–orbit coupling, with a core electron taken out of one atom in a supercell of 72 atoms, and the valence electrons relaxed (ΔSCF)", "program": "dft", "known_error": "In our tests without moments, this calculation in HSE06 put 15 measured lines of elements past Ti too low by 0.4 to 2.8 eV, so only differences between one element's crystals should be set against measurements."}, "notes": ["The hole leaves the supercell charged. The DFT code adds 0.31 eV for its periodic images, with the electrons' permittivity of 6.2 to 7.4 that it gives in r²SCAN.", "Counted from the valence band's top, an energy tells as much of that top as of the atom's charge, and a spectrum that is counted from the Fermi level would lie higher.", "By the DFT code's own estimate, its PAW data for the atom with the hole could move these energies by up to 0.25 eV.", "The sites of Ta are numbered as the structure lists them, and a value without a site is the mean over its atoms.", "The energies are the calculation's own, with no measured line to set their scale. In the supercell, the DFT code's search for a lower state of the electrons was off. Satellites, vibrations and surfaces are left out.", "The remaining notes are on the crystal's structure and ground state.", "A real form can lie above another if it is made at high pressure or temperature. DFT can also misrank two forms, as r²SCAN puts rutile above anatase, and hcp Co above bcc.", "The gap in r²SCAN is typically 20 to 30% too narrow, by our tests."], "values": {"binding_energy_from_the_valence_band_top_eV": 22.91, "binding_energy_from_the_valence_band_top_by_site_eV": {"Ta1": 23.14, "Ta2": 22.68}, "counted_from": "the valence band's top"}, "structure": {"cell": {"a": 13.063, "b": 3.857, "c": 6.722, "beta": 107.68}, "sites": [["Ta", "4i", 0.1023, 0, 0.2078], ["Ta", "4i", 0.1885, 0, 0.8049], ["O", "4i", 0.1403, 0, 0.5065], ["O", "4i", 0.3649, 0, 0.7892], ["N", "4i", 0.0543, 0, 0.863], ["N", "4i", 0.2586, 0, 0.1476]], "relaxed_in": "r²SCAN", "starting_structure": "a measured one from the Crystallography Open Database"}, "ground_state": {"method": "r²SCAN", "program": "dft", "energy_above_hull_meV_per_atom": 42, "magnetic_order": "none"}, "notes_on_the_results": {"notes": ["The same calculation in plain r²SCAN gives a mean of 23.86 eV. Part of that difference is the core's own, and alike in all of the element's crystals.", "The remaining notes are on the crystal's structure and ground state.", "The crystal lies 42 meV per atom above another structure of this formula, a measured one (COD 1525454) in space group P2_1/c."]}, "run_times": {"this_property": ["HSE06 single point (12 atoms, 60 k-points): 52 s on 16 vCPUs (Intel Xeon).", "r²SCAN DFPT permittivity and Born charges with their ground state (12 atoms, 135 k-points, 135-point k-mesh for the density and further k-points of its own for the field's response): 13 s on 16 vCPUs (AMD EPYC).", "pydefect, image-charge correction: 2 s on 4 vCPUs (AMD EPYC).", "HSE06 ΔSCF core-level binding energy from a ground state and a spin-polarised core-hole run, 2 runs (72 atoms, 9 k-points): 11 min each on 32 vCPUs (AMD EPYC).", "r²SCAN single point (12 atoms, 54 k-points): 7 s on 4 vCPUs (Intel Xeon).", "r²SCAN ΔSCF core-level binding energy from a ground state and a spin-polarised core-hole run, 2 runs (72 atoms, 9 k-points): 50 to 53 s each on 16 vCPUs (AMD EPYC).", "Together these used 12 vCPU-hours."]}}